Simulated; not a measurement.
{"material": "amorphous Al₇₆Hf₂₄ oxide", "nominal_atomic_percent": {"Al": 29.01, "Hf": 9.16, "O": 61.83}, "how_its_cells_were_made": "The learned potential PET-MAD-S 1.6 cooled 6 melts of about 99 atoms (starting temperature 3800 to 4300 K) at 84 to 94 K/ps, with its pressure corrected to DFT's, to 45% of their starting temperature, and then to 300 K in a few ps. VASP, in r²SCAN+rVV10 without spin, then relaxed each glass's atoms and volume at 0 K. Springs kept the hot anions from pairing. So fast a quench leaves more disorder than a real glass has, and the composition may really crystallise or unmix.", "cell": "Number 5 of 6. One cell's values scatter about the glass's.", "atoms_in_the_cell": {"Al": 28, "Hf": 9, "O": 60}, "structure": {"method": "A learned potential's quench, last relaxed in r²SCAN+rVV10 by our DFT code.", "cubic_cell_side_angstrom": 10.183, "positions_angstrom": {"Al": [[8.74, 5.2, 8.02], [8.62, 1.1, 7.2], [7.11, 5.11, 5.36], [1.79, 1.24, 8.11], [2.01, 0.38, 2.95], [4.27, 5.24, 6.56], [6.44, 1.33, 0.31], [1.27, 8.87, 0.67], [6.28, 3.32, 7.84], [1.54, 3.04, 3.7], [5.86, 7.68, 5.18], [4.02, 4.86, 3.93], [9.65, 3.93, 1.3], [9.63, 0.75, 4.31], [9.6, 5.14, 3.75], [7.02, 6.85, 2.19], [3.61, 2.38, 6.08], [7.64, 9.14, 9.88], [4.43, 5.34, 1.35], [6.11, 0.81, 5.71], [7.94, 8.17, 6.75], [2.74, 2.64, 0.57], [9.44, 1.03, 1.32], [0.06, 3.17, 9.14], [0.35, 8.08, 3.62], [7.47, 2.74, 3.08], [7.1, 4.38, 10.16], [0.32, 2.88, 6.38]], "Hf": [[3.9, 9.92, 9.79], [2.29, 5.65, 9.56], [3.78, 8.23, 3.08], [9.42, 6.91, 0.53], [3.35, 9.25, 6.68], [5.61, 6.89, 8.84], [1.25, 5.82, 6.22], [0.49, 8.63, 7.97], [4.61, 1.97, 2.87]], "O": [[7.52, 4.42, 6.9], [7.46, 6.87, 5.52], [1.88, 7.64, 6.8], [8.84, 1.56, 2.93], [6.28, 2.75, 9.56], [7.1, 8.22, 8.38], [4.74, 3.48, 6.86], [6.92, 1.6, 7.15], [1.95, 8.85, 3.74], [0.26, 6.52, 4.52], [4.34, 0.79, 5.77], [3.56, 0.8, 8.13], [3.6, 6.2, 2.74], [0.19, 4.39, 7.52], [8.69, 6.13, 2.42], [4.17, 8.26, 5.08], [2.99, 5.49, 5.28], [0.7, 0.07, 1.71], [6.37, 1.75, 1.99], [8.07, 4.23, 4.15], [3.82, 0.16, 3.11], [2.39, 2.2, 2.26], [2.82, 5.32, 7.73], [0.46, 4.14, 2.7], [1.22, 7.36, 9.62], [4.16, 8.48, 8.36], [8.98, 9.56, 7.18], [9.43, 9.24, 4.25], [7.64, 8.01, 1.06], [9.46, 6.88, 7.32], [5.85, 4.92, 8.78], [1.99, 2.4, 6.67], [0.53, 7.7, 1.88], [10.15, 2.44, 0.61], [5.89, 7.63, 3.32], [1.5, 10.05, 6.89], [8.55, 3.71, 9.1], [9.45, 8.71, 9.72], [5.24, 6.7, 6.91], [1.86, 2.69, 9.25], [3.11, 4.33, 0.66], [3.32, 3.11, 4.41], [0.31, 5.0, 0.11], [5.42, 5.2, 4.95], [6.16, 5.71, 1.11], [5.9, 9.85, 10.08], [0.63, 4.02, 5.05], [3.03, 8.87, 1.16], [4.14, 1.54, 0.65], [1.62, 9.92, 9.38], [6.61, 9.26, 5.82], [4.0, 6.53, 10.16], [10.07, 1.79, 7.99], [7.93, 3.73, 1.53], [1.11, 1.35, 4.15], [8.13, 0.63, 0.2], [9.21, 1.78, 5.68], [8.03, 6.0, 9.5], [4.8, 3.99, 2.55], [6.25, 2.0, 4.36]]}}, "density": {"method": "The volume that VASP's r²SCAN+rVV10 gave after the learned potential's quench.", "known_error": "It was 4% from the measured density (root mean square) in 45 oxide glasses and dense films.", "g_per_cm3": 5.22}, "thermal_conductivity": {"method": "Calculated by the harmonic theory of Allen and Feldman, in r²SCAN+rVV10 without spin, by our plane-wave PAW DFT code. That relaxed the cell's atoms again at its volume, to 0.003 eV/Å, and found its force constants by perturbation theory, at 500 eV and Γ. They were interpolated to 4×4×4 wavevectors, with the long-ranged forces of the Born charges. A mode's diffusivity sums its couplings to the others by the heat flux, and we gave that sum's delta function a Gaussian's standard deviation of 1.5 meV, which is four spacings of the lower half of the modes. The modes have Bose–Einstein statistics, and the structure is frozen at every temperature. Anharmonicity, the long free paths of sound waves, any electrons' heat and a film's interfaces are left out.", "known_error": "It usually reads low, and it failed its check on films. For about 55 bulk oxide glasses at room temperature, it gave a median 0.8 of the measured value, and 0.65 to 1.1 for eight in ten. About a quarter of those were measured as diffusivities, which we multiplied by our own heat capacities. For 19 oxide and nitride films the median was 0.8 too, but that range was 0.5 to 1.6, and it predicted the changes between one laboratory's films no better than assuming none. In–Zn and In–Ga–Zn oxides read 0.45 to 0.75, and no oxide of Hf or Zr could be checked. Other temperatures are nearly unchecked, and the cold values can be much lower still, as Si₃N₄'s was at 100 K.", "at_300_k_w_per_m_k": 1.13, "along_x_y_and_z_at_300_k_w_per_m_k": [1.06, 1.15, 1.17], "by_temperature_w_per_m_k": {"100 K": 0.404, "150 K": 0.655, "200 K": 0.858, "250 K": 1.01, "300 K": 1.13, "400 K": 1.27, "500 K": 1.36, "600 K": 1.41}}, "dielectric_response": {"method": "Perturbation theory in r²SCAN+rVV10 by our DFT code, on a shifted 2×2×2 mesh, with the ions' part from the harmonic modes at Γ. One soft mode can dominate that part in a cell.", "known_error": "These weren't themselves checked against measurements. In 356 oxide cells both constants were a median 2% above those of a method in VASP, whose static constant erred by about 25% against measured oxides. That one was 1.6 to 1.8 times too high for five of nine films with much La or Zr, and only 0.4 to 0.6 of the four highest measured constants, those of Nb₂O₅, SrTa₂O₆, LaLuO₃ and a bismuth borate.", "electronic_dielectric_constant": 3.3, "static_dielectric_constant": 11.7, "mean_born_charges_e": {"Al": 2.89, "Hf": 4.6, "O": -2.04}}, "run_times": ["r²SCAN+rVV10 relaxation, perturbation theory with a field and Allen–Feldman sums in our DFT code (97 atoms): 476 s on 16 vCPUs (AMD EPYC)."]}